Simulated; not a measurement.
{"formula": "AgNi2CoF8", "space_group": "Cmmm", "property": "Bader charges", "method": {"name": "r²SCAN+U (U = 2.4 eV on Ni and 2.3 eV on Co), with Bader's analysis of the density", "program": "our DFT code", "known_error": "In our tests on over 100 crystals, our DFT code's and VASP's mean charges of an element differed by 0.01 e in the median, and by about 0.3 e at most, in perchlorates, where our DFT code's match a calculation with all the electrons."}, "notes": ["Sites are numbered by element in the order of the structure's list, and are given only where an element's atoms differ by 0.05 e or more.", "A Bader charge is not an oxidation state: in a salt it's usually smaller, and in an alloy it also counts how the atoms share the space.", "Our own script averages the atoms' charges, and gives any maximum of the density on a bond between two like atoms of a non-metal or metalloid to those atoms.", "The remaining notes are on the crystal's structure and ground state.", "r²SCAN+U can choose the wrong magnetic order, or give one to a crystal that really has none."], "caution": "The crystal's structure or ground state is in some doubt; see the notes after the results.", "structure": {"cell": {"a": 6.67, "b": 6.694, "c": 6.491}, "sites": [["Ag", "2a", 0, 0, 0], ["Ni", "4l", 0, 0.5, 0.2586], ["Co", "2d", 0, 0, 0.5], ["F", "4g", 0.3169, 0, 0], ["F", "4h", 0.3048, 0, 0.5], ["F", "8n", 0, 0.2067, 0.2769]], "relaxed_in": "r²SCAN+U (U = 2.4 eV on Ni and 2.3 eV on Co)", "starting_structure": "a calculated one from the Alexandria database"}, "values": {"mean_charges_e": {"Ag": 1.22, "Ni": 1.52, "Co": 1.65, "F": -0.74}, "charges_of_unlike_sites_e": {"F1": -0.71, "F2": -0.76, "F3": -0.74}, "mean_basin_volumes_Å3": {"Ag": 15.1, "Ni": 9.2, "Co": 8.6, "F": 12.9}}, "ground_state": {"method": "r²SCAN+U", "program": "our DFT code", "energy_above_hull_meV_per_atom": 36, "magnetic_order": "ferrimagnetic"}, "notes_on_the_results": {"notes": ["The remaining notes are on the crystal's structure and ground state.", "The crystal has moments on Ag, which has no U, and in our tests on such compounds so narrow a gap in r²SCAN+U was typically a seventh of HSE06's."]}, "run_times": {"this_property": ["Our DFT code, r²SCAN+U single point with Bader charges (12 atoms, 640 k-points, spin-polarised): 32 s on 16 vCPUs (AMD EPYC)."]}}